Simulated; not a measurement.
{"formula": "HfTiFe2", "space_group": "Fm-3m", "property": "orbital make-up of the electronic states", "method": {"name": "r²SCAN, with Löwdin's projections of the states", "program": "our DFT code", "known_error": "In our tests on 61 crystals, our DFT code and VASP agreed within 0.05 eV on a centre and 1 point on a share nine times in ten, but another choice of orbitals often changes a share by 10 to 60% of itself, and typically moves a centre by 0.1 eV, or by 0.3 for an early metal's d and 0.7 for a metal's p."}, "notes": ["Our DFT code projects the states on free atoms' orbitals, made orthogonal by Löwdin's method, and our own script averages over energy, so counts and shares are approximate.", "A shell's centre is the mean energy of the middle 80% of its filled states, over all its element's atoms, and its marks are the means around their 10% and 90% points. Its count includes its share of the bonds, so a formally empty shell has one too.", "Energies are from the Fermi level, and states are counted down to −12 eV, or −17 for Hf 5d and Ti 3d. A shell may have gaps between its marks, so its centre is a mean and needn't be a level. Weight in a distant band can pull a mark far out, and the centre too.", "Densities of states are of both spins, and are converged to about 5%, except beside narrow peaks and in dips. Those at the Fermi level are averaged over about 0.1 eV, so beside a steep edge they take in its tail.", "The rest of the states lies in shells that aren't named, such as most elements' outer s, or in no orbital, as between the atoms. Most metals' empty p shells aren't projected on, so their neighbours' counts and shares take in part of that weight.", "These states are calculated without spin–orbit coupling, which would split Hf 5d.", "The remaining notes are on the crystal's structure and ground state.", "r²SCAN puts the magnetic metals Cr, Fe and Co too low in energy beside many of their compounds, so one that has been made can seem unstable, most of all where that element is among its competing phases."], "structure": {"cell": {"a": 6.071}, "sites": [["Hf", "4a", 0, 0, 0], ["Ti", "4b", 0.5, 0.5, 0.5], ["Fe", "8c", 0.25, 0.25, 0.25]], "relaxed_in": "r²SCAN", "starting_structure": "a calculated one from the Alexandria database"}, "values": {"filled_shells": {"Hf 5d": {"electrons_per_atom": 3.2, "centre_eV": -2.84, "lower_mark_eV": -4.3, "upper_mark_eV": -1.4}, "Ti 3d": {"electrons_per_atom": 2.8, "centre_eV": -2.43, "lower_mark_eV": -4.0, "upper_mark_eV": -1.2}, "Fe 3d": {"electrons_per_atom": 7.0, "centre_eV": -2.05, "lower_mark_eV": -3.4, "upper_mark_eV": -1.2}}, "states_at_the_fermi_level_per_eV_per_atom": 0.16, "mean_states_per_eV_per_atom_in_ranges_from_the_fermi_level": {"−1.5 to 0 eV": 0.78, "−0.3 to 0 eV": 0.16, "0 to 0.3 eV": 0.33, "0 to 1.5 eV": 1.45}, "shares_at_the_fermi_level_percent": {"Fe 3d": 39, "Ti 3d": 27, "Hf 5d": 17, "the rest": 17}, "states_at_the_fermi_level_per_eV_per_atom_of_its_element": {"Hf 5d": 0.11, "Ti 3d": 0.17, "Fe 3d": 0.13}}, "ground_state": {"method": "r²SCAN", "program": "our DFT code", "energy_above_hull_meV_per_atom": 72, "magnetic_order": "none"}, "notes_on_the_results": {"notes": ["Within 1.5 eV of the Fermi level the density of states, per eV and atom and averaged over about 0.1 eV, is highest (3.14) at the lower end of that range. Within 1.5 eV of the Fermi level it is lowest (0.13) at −0.05 eV."]}, "run_times": {"this_property": ["Our DFT code, r²SCAN single point with density of states (4 atoms, 10×10×10 k-mesh, 19×19×19 k-mesh for the density of states): 10 s on 4 vCPUs (AMD EPYC)."]}}